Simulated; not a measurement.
{"material": "amorphous SiZrO₄ on InP", "family": "amorphous insulators on silicon, germanium and other cubic channels", "design": {"channel": "InP", "host": "Si", "guest": "Zr", "share": 0.5, "nitrogen": 0}, "what": "one cell of amorphous SiZrO₄", "formula": "Zr18O72Si18", "method": "Quenched from the melt with the learned potential PET-MAD, which also gave the vibrations, and relaxed with its cell in r²SCAN (our DFT code). The gap with vibrations is from one snapshot, so its difference from the gap at rest is noisy. A gap is at Γ. It passes over one filled level for every 20 anions, and up to as many empty ones that are spread over fewer than ten atoms. The optical permittivity is from r²SCAN in VASP.", "check_against_measurements": {"summary": "This method failed its check, against internal photoemission from one group on 12 channels and photoemission from seven groups on silicon. Between channels, a change in the insulator's conduction edge over the channel's valence edge was 0.68 eV off (root mean square), where 0.5 was allowed and predicting no change gives 0.70. A change of insulator was 0.69 eV off for electrons, against 0.64, and 0.87 for holes, against 0.92. Without silica, both were about twice as far off as predicting no change. Against internal photoemission, the conduction edges of insulators other than silica lay 0.5 eV too low on silicon, on average, and 0.5 eV too high on germanium. Barriers for holes were 0.7 eV too high on average, and Al₂O₃'s and HfO₂'s on silicon 0.9 to 2.3 eV too high. Nine of the alloy channels weren't compared, SiGe among them. The channel's gap, which the barrier for electrons subtracts, is unchecked, as are the density, the permittivity and the bonds.", "properties": {}}, "caveats": ["By our own rule, a cell is partly crystallised if its cations' strongest Bragg peak is over half a perfect crystal's. Glassy ones have 0.15 to 0.4 of it, and some lie between.", "The hybrid's gaps of these glasses can miss those of real films by about 2 eV either way. Silica's is 9.9 eV against a measured 8.9 (Afanas'ev and Stesmans, 2000)."], "quench_ps": 13.8, "partly_crystallised": false, "density_g_cm3": 3.43, "optical_permittivity_zz": 2.902, "gap_ev": {"r2scan": 4.677, "hse06": 5.825, "dielectric_dependent_pbe0": 7.557, "dielectric_dependent_pbe0_with_vibrations": 7.346}, "cations": {"Si": {"anions_around": 4.0, "median_bond_angstrom": 1.625}, "Zr": {"anions_around": 5.944, "median_bond_angstrom": 2.101}}, "largest_force_left_ev_angstrom": 0.059, "structure_from_learned_potential": {"lattice_angstrom": [[11.76, 0.0, 0.0], [0.0, 11.76, 0.0], [0.0, 0.0, 11.76]], "sites_fractional": [["Zr", 0.514, 0.9166, 0.1074], ["O", 0.0103, 0.8006, 0.3015], ["O", 0.448, 0.0449, 0.9929], ["Zr", 0.1412, 0.3962, 0.6364], ["Si", 0.7538, 0.6556, 0.0074], ["Zr", 0.6295, 0.6244, 0.2739], ["O", 0.6668, 0.6263, 0.1086], ["Zr", 0.3315, 0.808, 0.5839], ["Si", 0.2898, 0.1588, 0.5116], ["O", 0.3986, 0.259, 0.8], ["Si", 0.7623, 0.219, 0.8938], ["O", 0.7691, 0.9556, 0.6976], ["O", 0.8633, 0.1443, 0.8272], ["Si", 0.9889, 0.0343, 0.0421], ["Si", 0.0956, 0.9737, 0.5664], ["Si", 0.4833, 0.0511, 0.6405], ["Zr", 0.4299, 0.3459, 0.6235], ["O", 0.594, 0.6108, 0.475], ["Si", 0.3962, 0.7522, 0.3057], ["O", 0.5216, 0.0589, 0.7737], ["O", 0.118, 0.5523, 0.5831], ["O", 0.825, 0.3104, 0.4254], ["O", 0.348, 0.1392, 0.3905], ["Zr", 0.1621, 0.2283, 0.0986], ["O", 0.0032, 0.4409, 0.3821], ["O", 0.9818, 0.9419, 0.94], ["Si", 0.6429, 0.3651, 0.71], ["O", 0.7629, 0.4311, 0.722], ["O", 0.409, 0.1587, 0.5922], ["O", 0.0608, 0.4394, 0.7978], ["O", 0.8875, 0.3815, 0.1985], ["O", 0.836, 0.512, 0.5138], ["O", 0.4245, 0.9933, 0.2269], ["O", 0.3865, 0.6417, 0.577], ["Zr", 0.9964, 0.2813, 0.8667], ["O", 0.7286, 0.8433, 0.5098], ["O", 0.6472, 0.4573, 0.2792], ["O", 0.3894, 0.8216, 0.4256], ["O", 0.0832, 0.3722, 0.9912], ["Si", 0.4594, 0.576, 0.477], ["O", 0.9153, 0.5953, 0.7324], ["O", 0.1096, 0.3382, 0.2148], ["O", 0.6557, 0.2716, 0.8161], ["O", 0.1672, 0.6822, 0.7781], ["Zr", 0.7516, 0.3259, 0.2782], ["O", 0.8451, 0.3199, 0.9362], ["O", 0.6655, 0.9672, 0.1321], ["O", 0.8667, 0.0598, 0.0959], ["O", 0.8744, 0.6782, 0.0722], ["Si", 0.0039, 0.6405, 0.0886], ["O", 0.2321, 0.8676, 0.9271], ["O", 0.8142, 0.9728, 0.2964], ["Si", 0.9122, 0.4018, 0.4814], ["O", 0.2768, 0.1537, 0.1871], ["O", 0.0871, 0.006, 0.1316], ["Zr", 0.5157, 0.1652, 0.9032], ["O", 0.4806, 0.611, 0.8624], ["O", 0.5319, 0.4443, 0.7262], ["O", 0.219, 0.9756, 0.3161], ["O", 0.5097, 0.7738, 0.2253], ["O", 0.2737, 0.2444, 0.9726], ["O", 0.7632, 0.6949, 0.3488], ["Si", 0.3182, 0.0622, 0.2796], ["O", 0.491, 0.8435, 0.9449], ["O", 0.2812, 0.7614, 0.234], ["O", 0.4376, 0.4431, 0.486], ["O", 0.9851, 0.3462, 0.5845], ["O", 0.2528, 0.2872, 0.544], ["Zr", 0.0956, 0.7817, 0.9008], ["Zr", 0.3674, 0.9293, 0.8493], ["Zr", 0.7558, 0.6568, 0.5266], ["Zr", 0.3346, 0.5939, 0.7845], ["O", 0.3021, 0.4502, 0.6948], ["O", 0.919, 0.7349, 0.5305], ["Si", 0.0095, 0.4267, 0.2453], ["Zr", 0.577, 0.7396, 0.8259], ["O", 0.6746, 0.1506, 0.974], ["Si", 0.7647, 0.0444, 0.1905], ["O", 0.7095, 0.7627, 0.9334], ["Si", 0.6703, 0.9119, 0.6123], ["O", 0.5992, 0.2887, 0.6057], ["O", 0.0805, 0.7562, 0.0814], ["O", 0.0371, 0.157, 0.988], ["Si", 0.2723, 0.2088, 0.8391], ["O", 0.0434, 0.5943, 0.9605], ["O", 0.3832, 0.9567, 0.6496], ["Si", 0.7908, 0.5579, 0.7723], ["O", 0.0389, 0.0221, 0.6832], ["O", 0.1951, 0.0657, 0.5384], ["O", 0.4294, 0.6194, 0.345], ["O", 0.2499, 0.5187, 0.9168], ["O", 0.1587, 0.8462, 0.5847], ["O", 0.7177, 0.169, 0.2251], ["O", 0.7717, 0.5569, 0.9096], ["Zr", 0.032, 0.6818, 0.6486], ["O", 0.704, 0.647, 0.7087], ["O", 0.1571, 0.2515, 0.7736], ["O", 0.9841, 0.8128, 0.7705], ["Zr", 0.9132, 0.9722, 0.7767], ["Zr", 0.8838, 0.8572, 0.3972], ["Si", 0.1191, 0.4846, 0.9166], ["O", 0.5914, 0.0178, 0.5646], ["O", 0.2804, 0.0734, 0.8249], ["O", 0.9936, 0.9614, 0.4771], ["O", 0.5811, 0.8343, 0.6824], ["O", 0.3723, 0.7736, 0.7561], ["O", 0.0338, 0.5516, 0.1861], ["Zr", 0.1396, 0.8603, 0.2224]]}, "structure_after_r2scan": {"lattice_angstrom": [[11.377, 0.058, 0.161], [0.058, 11.897, 0.107], [0.161, 0.107, 11.804]], "sites_fractional": [["Zr", 0.5199, 0.9139, 0.1069], ["O", 0.0208, 0.8111, 0.2922], ["O", 0.4308, 0.0342, 0.9965], ["Zr", 0.1349, 0.4011, 0.6304], ["Si", 0.7597, 0.6592, 0.0035], ["Zr", 0.6398, 0.63, 0.2734], ["O", 0.6684, 0.6314, 0.1061], ["Zr", 0.3524, 0.8108, 0.5968], ["Si", 0.2902, 0.1597, 0.5081], ["O", 0.3883, 0.2549, 0.7817], ["Si", 0.7421, 0.2175, 0.902], ["O", 0.754, 0.9273, 0.7126], ["O", 0.841, 0.1397, 0.8311], ["Si", 0.9879, 0.0417, 0.0339], ["Si", 0.0975, 0.9714, 0.5716], ["Si", 0.484, 0.0573, 0.6507], ["Zr", 0.4242, 0.3444, 0.616], ["O", 0.5973, 0.6186, 0.4697], ["Si", 0.4027, 0.7608, 0.312], ["O", 0.5188, 0.0665, 0.7828], ["O", 0.117, 0.5549, 0.5733], ["O", 0.8131, 0.3064, 0.4294], ["O", 0.3497, 0.1432, 0.3856], ["Zr", 0.1625, 0.2163, 0.0924], ["O", 0.0044, 0.424, 0.3833], ["O", 0.9716, 0.9403, 0.9475], ["Si", 0.631, 0.3747, 0.7235], ["O", 0.7563, 0.4362, 0.7318], ["O", 0.4121, 0.1583, 0.586], ["O", 0.0588, 0.4402, 0.7974], ["O", 0.88, 0.3776, 0.2038], ["O", 0.8314, 0.5082, 0.5109], ["O", 0.4369, 0.9969, 0.2291], ["O", 0.3923, 0.6403, 0.5857], ["Zr", 0.9837, 0.2845, 0.8626], ["O", 0.7342, 0.8473, 0.5055], ["O", 0.6433, 0.4639, 0.283], ["O", 0.3927, 0.8265, 0.4314], ["O", 0.0863, 0.362, 0.9856], ["Si", 0.4605, 0.5796, 0.4772], ["O", 0.9198, 0.5967, 0.7233], ["O", 0.1059, 0.3228, 0.2088], ["O", 0.6345, 0.2828, 0.8309], ["O", 0.175, 0.6746, 0.7777], ["Zr", 0.7383, 0.3238, 0.2839], ["O", 0.8308, 0.3131, 0.9435], ["O", 0.6748, 0.9669, 0.1277], ["O", 0.8699, 0.0779, 0.1006], ["O", 0.8828, 0.6765, 0.0688], ["Si", 0.0133, 0.6324, 0.0928], ["O", 0.2259, 0.8648, 0.9338], ["O", 0.817, 0.9784, 0.2964], ["Si", 0.9043, 0.3937, 0.4829], ["O", 0.2934, 0.1624, 0.1785], ["O", 0.0978, 0.0257, 0.1175], ["Zr", 0.4857, 0.1701, 0.9151], ["O", 0.5006, 0.6123, 0.8675], ["O", 0.5123, 0.453, 0.7287], ["O", 0.2174, 0.9863, 0.3039], ["O", 0.525, 0.7785, 0.2355], ["O", 0.2855, 0.2343, 0.9621], ["O", 0.7767, 0.6973, 0.3471], ["Si", 0.3251, 0.0693, 0.2742], ["O", 0.4984, 0.8454, 0.9451], ["O", 0.2959, 0.7787, 0.2279], ["O", 0.4419, 0.4476, 0.4827], ["O", 0.9733, 0.3433, 0.5911], ["O", 0.2502, 0.287, 0.5392], ["Zr", 0.097, 0.7677, 0.8998], ["Zr", 0.3645, 0.9294, 0.8575], ["Zr", 0.7641, 0.6577, 0.5243], ["Zr", 0.3578, 0.5806, 0.78], ["O", 0.2953, 0.4482, 0.6866], ["O", 0.9283, 0.7345, 0.5248], ["Si", 0.0081, 0.415, 0.2462], ["Zr", 0.5806, 0.7463, 0.8207], ["O", 0.6477, 0.1545, 0.985], ["Si", 0.7629, 0.05, 0.1928], ["O", 0.7202, 0.7655, 0.9266], ["Si", 0.6659, 0.9054, 0.6092], ["O", 0.6, 0.3003, 0.6165], ["O", 0.0925, 0.7455, 0.0839], ["O", 0.0377, 0.1567, 0.9685], ["Si", 0.2614, 0.2043, 0.828], ["O", 0.0567, 0.585, 0.9658], ["O", 0.3825, 0.962, 0.6627], ["Si", 0.7929, 0.5617, 0.7721], ["O", 0.028, 0.016, 0.6854], ["O", 0.1964, 0.0654, 0.5403], ["O", 0.4205, 0.6267, 0.3505], ["O", 0.2635, 0.5025, 0.907], ["O", 0.1677, 0.8478, 0.5943], ["O", 0.7048, 0.1685, 0.2307], ["O", 0.7807, 0.56, 0.9095], ["Zr", 0.0435, 0.6876, 0.6444], ["O", 0.7046, 0.6502, 0.7068], ["O", 0.1454, 0.2495, 0.766], ["O", 0.9838, 0.8094, 0.7767], ["Zr", 0.9016, 0.9652, 0.7861], ["Zr", 0.8903, 0.8617, 0.3943], ["Si", 0.1267, 0.4748, 0.9129], ["O", 0.5972, 0.0222, 0.5741], ["O", 0.2696, 0.0703, 0.8249], ["O", 0.9994, 0.9581, 0.4783], ["O", 0.5629, 0.8217, 0.6569], ["O", 0.3802, 0.7688, 0.7688], ["O", 0.0353, 0.541, 0.1902], ["Zr", 0.1487, 0.8713, 0.2057]]}, "run_times": ["r²SCAN and HSE06 on the channel's crystal in our DFT code (8 atoms): 28 s on 16 vCPUs (AMD EPYC).", "melt, quench and vibrations of the glass with PET-MAD, 6 runs (108 atoms): 3,154 to 3,234 s each on 4 vCPUs (AMD EPYC).", "r²SCAN relaxation of the glass in our DFT code, 6 runs (108 atoms): 109 to 678 s each on 16 vCPUs (AMD EPYC, Intel Xeon).", "levels of the glass in our DFT code, once with HSE06 and twice with dielectric-dependent PBE0, 6 runs (108 atoms): 219 to 726 s each on 16 vCPUs (AMD EPYC, Intel Xeon).", "melt and quench of the insulator on the channel with PET-MAD, 10 runs (250 atoms): 702 to 1,395 s each on 16 vCPUs (AMD EPYC, Intel Xeon).", "r²SCAN relaxation of the stack in our DFT code, 10 runs (250 atoms): 202 to 518 s each on 16 vCPUs (AMD EPYC, Intel Xeon)."]}